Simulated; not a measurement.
{"material": "amorphous SiO₂/largely crystalline HfO₂ with an oxide layer of 50% Hg and 50% Lu", "family": "dipole layers between amorphous silica and largely crystalline hafnia", "design": {"dopant": "Lu", "codopant": "Hg", "share": 50}, "added_cations_1e14_per_cm2": {"Hg": 3.63, "Lu": 3.63}, "method": "Learned potentials made this structure. NEP89 quenched the two films, and PET-MAD relaxed them, and then, with every mass set to 25 u, melted the middle of the stack at 5000 K, held it at 3200 K for 4.5 ps, cooled it to 1400 K in 9 ps and then to 100 K, and relaxed it. r²SCAN at 500 eV (PAW, Γ point, dipole correction) then relaxed it for up to 12 steps, towards 0.12 eV/Å. Atoms tagged 0 stayed where the potentials put them, and those tagged 2 moved as one body. The undoped stacks' and crystalline oxides' values were calculated beforehand in the DFT code, with the same PAW files. A threshold shift is the vacuum step of a blank, which is the same stack with a layer of HfO₂, less this stack's.", "check_against_measurements": "This method missed its check: for six elements, differences between mean shifts were 0.32 V off, where 0.25 was allowed and predicting no change gives 0.44. That supports a large change's direction, and not its size. The other quantities are unchecked. No measured shift was compared for Hg. No measured shift was compared for Lu.", "limits": "There is no silicon channel, gate metal or fixed charge, and the layer was put at the interface by hand. The potentials have no explicit long-range electrostatics. PET-MAD's energies favour large dipoles more than r²SCAN's do, so it probably exaggerates differences between layers. The slab's free faces can set its gap. The melt's height is fixed by an assumed volume for each oxide, which the added thickness mostly repeats.", "note": "This is one small glass. Its step scatters from glass to glass by 0.6 to 1.2 V, depending on the layer, so only the mean of many is a prediction. A state's shares are as the DFT code divides it among the atoms, and another division would give other shares.", "zero_of_the_shifts": "The blank only adds HfO₂ to HfO₂, which should shift nothing, yet its vacuum step lies 0.26 ± 0.05 V from that of the stack with no layer, for an unknown cause. So the zero of these shifts is unsure by about that much, and those from the blank were mostly more negative than the measured ones.", "r2SCAN": {"vacuum_step_hafnia_less_silica_eV": 0.054, "slab_gap_eV": 1.233, "highest_filled_state_shares": {"O": 0.94, "Si": 0.0, "Hf": 0.04, "Lu": 0.0, "Hg": 0.02}, "lowest_empty_state_shares": {"O": 0.5, "Si": 0.03, "Hf": 0.01, "Lu": 0.04, "Hg": 0.43}, "threshold_shift_V": -2.053, "largest_force_left_eV_per_angstrom": 1.438, "dopants": {"Hg": {"effective_coordination_number": 2.71, "oxygen_bond_angstrom": 2.125, "share_of_its_oxygens_on_Si": 0.25, "share_of_its_oxygens_on_Hf": 0.58}, "Lu": {"effective_coordination_number": 5.16, "oxygen_bond_angstrom": 2.181, "share_of_its_oxygens_on_Si": 0.33, "share_of_its_oxygens_on_Hf": 0.61}}, "Si_O_Si_bridges": 44, "oxygens_on_one_Si": 8, "O_O_bonds": 0}, "HSE06_on_that_structure": {"vacuum_step_hafnia_less_silica_eV": 0.071, "slab_gap_eV": 2.296}, "structure_from_the_learned_potentials": {"cell_angstrom": [10.5, 10.5, 29.0], "elements": "O O O O Si O O Si O O O Si O O Si O O Si O O O O O O O O O O Si O Si O Si O O Si O Si O O O O Si O Si O O Si O O Si Si Si O O Si O O O O O Si Si O Si Si O Si Si Si O O O O O O O O O O O Hf Hf O Hf Hf O O O O O O O O O O O O O Hf O Hf O Hf O O O Hf O O O O Hf O O O O O Hf O Hf O Hf Hf Hf Hf Hf Hf Hf Hf O O O Hf Hf O O Hf O O O Hf O Hf O O Lu O O O O O Lu Hg Lu O Lu O Hg Hg O Hg", "tags": "101111010100111100110011010010011000100010010101010101110000000101001001112111112221212111222121222222121211122211112212112111112122122222221112111111111111111111", "positions_angstrom": [[0.975, 1.767, 9.971], [8.316, 8.392, 5.439], [1.761, 2.421, 17.717], [1.886, 4.01, 10.323], [0.513, 3.165, 10.571], [8.903, 4.288, 13.596], [6.318, 6.711, 5.26], [3.522, 3.62, 10.291], [1.421, 1.264, 5.514], [6.11, 1.121, 10.535], [6.534, 1.057, 5.939], [5.37, 5.598, 5.952], [4.035, 10.037, 10.193], [4.169, 4.882, 9.486], [8.855, 7.598, 10.845], [8.047, 2.034, 12.201], [9.181, 1.003, 5.58], [1.27, 0.757, 8.811], [5.724, 1.489, 13.337], [7.061, 9.996, 12.309], [0.269, 9.429, 5.715], [5.67, 9.144, 5.747], [7.768, 7.51, 12.054], [3.72, 7.453, 9.283], [2.613, 5.385, 7.555], [9.484, 6.515, 15.155], [7.86, 4.992, 8.116], [8.038, 2.604, 7.297], [6.511, 8.477, 12.528], [3.978, 0.631, 5.715], [2.709, 4.539, 6.171], [9.03, 6.191, 10.041], [3.902, 8.462, 10.59], [3.137, 3.019, 6.468], [5.168, 0.045, 8.012], [8.206, 8.943, 8.339], [1.203, 9.794, 9.545], [0.126, 0.5, 6.098], [1.202, 4.577, 5.579], [2.591, 0.856, 7.884], [0.098, 2.98, 12.112], [9.595, 8.329, 7.761], [6.825, 8.054, 6.022], [5.18, 8.131, 11.565], [2.78, 1.459, 6.383], [4.003, 2.202, 9.56], [8.992, 4.563, 5.777], [9.698, 4.962, 14.904], [10.44, 6.802, 5.786], [3.913, 3.554, 11.864], [10.389, 5.257, 6.259], [1.06, 9.183, 11.068], [3.793, 6.082, 8.396], [10.361, 8.068, 11.204], [9.671, 3.677, 9.829], [6.691, 1.081, 12.108], [3.939, 5.173, 5.283], [8.042, 10.459, 7.774], [7.034, 8.044, 7.65], [0.086, 0.824, 7.71], [4.993, 6.322, 7.353], [9.786, 8.22, 6.145], [7.77, 4.099, 6.767], [8.196, 8.781, 9.911], [9.235, 4.966, 8.986], [4.856, 0.769, 9.532], [6.305, 4.276, 6.108], [5.329, 0.082, 6.389], [9.235, 2.78, 13.054], [7.97, 1.132, 6.662], [10.423, 5.112, 7.894], [2.472, 8.367, 11.37], [4.764, 8.514, 18.056], [9.935, 3.62, 20.016], [5.76, 7.054, 23.686], [9.728, 8.761, 18.196], [4.67, 3.492, 20.142], [7.4, 5.38, 17.979], [4.619, 5.217, 18.25], [6.136, 8.284, 14.098], [8.522, 1.802, 21.923], [1.802, 8.799, 23.312], [4.389, 0.05, 22.212], [9.764, 9.982, 15.932], [9.636, 3.552, 22.212], [6.054, 5.208, 19.574], [5.801, 5.297, 21.73], [1.222, 8.622, 14.563], [6.071, 3.518, 16.038], [7.376, 1.283, 16.613], [8.202, 7.048, 23.738], [2.95, 0.05, 23.736], [3.274, 5.3, 21.924], [10.164, 6.017, 17.888], [0.509, 7.052, 23.684], [7.366, 8.418, 17.232], [5.76, 3.55, 23.687], [0.552, 8.798, 21.727], [2.95, 3.55, 23.74], [1.802, 5.3, 23.312], [8.201, 0.049, 23.736], [7.054, 8.799, 23.313], [9.716, 1.73, 17.855], [1.803, 1.798, 23.312], [1.877, 7.096, 19.859], [0.551, 5.3, 21.726], [1.942, 3.512, 19.991], [0.553, 1.903, 19.492], [7.069, 0.015, 19.095], [3.273, 1.801, 21.923], [8.524, 8.799, 21.923], [8.522, 5.301, 21.922], [5.684, 8.422, 16.088], [4.586, 1.967, 17.989], [2.161, 5.248, 18.052], [4.344, 6.927, 16.146], [8.201, 3.551, 23.739], [5.8, 1.792, 21.73], [0.758, 8.852, 19.549], [0.55, 1.791, 21.728], [3.272, 3.578, 18.532], [9.968, 0.097, 20.09], [7.053, 1.798, 23.314], [8.68, 0.036, 17.574], [5.921, 8.836, 19.621], [3.338, 6.935, 18.377], [8.533, 7.009, 18.433], [0.673, 5.341, 19.547], [4.388, 3.551, 22.216], [5.777, 1.643, 19.57], [2.95, 7.05, 23.737], [5.801, 8.798, 21.729], [4.683, 10.464, 20.146], [9.639, 0.051, 22.211], [7.053, 5.3, 23.314], [3.273, 8.8, 21.922], [0.51, 3.552, 23.682], [4.388, 7.052, 22.213], [5.76, 0.051, 23.685], [0.509, 0.05, 23.684], [7.006, 3.218, 19.169], [7.572, 3.416, 17.187], [4.574, 7.032, 20.1], [9.639, 7.051, 22.21], [7.072, 7.119, 19.832], [0.755, 4.446, 14.889], [0.107, 7.96, 16.255], [0.794, 10.336, 12.122], [1.972, 1.507, 14.771], [4.698, 10.168, 15.977], [1.861, 8.239, 17.6], [9.711, 1.837, 14.281], [5.632, 1.577, 15.454], [2.176, 5.697, 12.911], [0.484, 0.058, 14.131], [9.787, 7.008, 20.137], [0.472, 2.662, 16.04], [1.785, 0.076, 19.162], [2.902, 7.557, 14.88], [2.922, 2.477, 13.27], [9.171, 3.987, 16.157], [3.195, 10.492, 17.576]]}, "structure_after_r2SCAN": {"cell_angstrom": [10.5, 10.5, 29.0], "elements": "O O O O Si O O Si O O O Si O O Si O O Si O O O O O O O O O O Si O Si O Si O O Si O Si O O O O Si O Si O O Si O O Si Si Si O O Si O O O O O Si Si O Si Si O Si Si Si O O O O O O O O O O O Hf Hf O Hf Hf O O O O O O O O O O O O O Hf O Hf O Hf O O O Hf O O O O Hf O O O O O Hf O Hf O Hf Hf Hf Hf Hf Hf Hf Hf O O O Hf Hf O O Hf O O O Hf O Hf O O Lu O O O O O Lu Hg Lu O Lu O Hg Hg O Hg", "tags": "101111010100111100110011010010011000100010010101010101110000000101001001112111112221212111222121222222121211122211112212112111112122122222221112111111111111111111", "positions_angstrom": [[1.033, 1.782, 9.952], [8.316, 8.392, 5.439], [1.88, 2.006, 17.421], [1.804, 4.078, 10.268], [0.475, 3.155, 10.51], [8.891, 4.1, 13.443], [6.318, 6.711, 5.26], [3.439, 3.642, 10.272], [1.421, 1.264, 5.514], [6.117, 1.06, 10.398], [6.534, 1.057, 5.939], [5.37, 5.598, 5.952], [3.988, 10.055, 10.203], [4.141, 4.91, 9.53], [8.929, 7.608, 10.806], [7.989, 1.906, 12.083], [9.181, 1.003, 5.58], [1.27, 0.757, 8.811], [5.592, 1.39, 13.114], [7.037, 9.909, 12.236], [0.269, 9.429, 5.715], [5.67, 9.144, 5.747], [7.833, 7.443, 11.977], [3.7, 7.504, 9.171], [2.613, 5.385, 7.555], [9.449, 6.313, 14.896], [7.86, 4.992, 8.116], [8.038, 2.604, 7.297], [6.534, 8.358, 12.38], [3.978, 0.631, 5.715], [2.709, 4.539, 6.171], [9.134, 6.209, 10.016], [3.919, 8.443, 10.498], [3.137, 3.019, 6.468], [5.168, 0.045, 8.012], [8.206, 8.943, 8.339], [1.235, 9.772, 9.494], [0.126, 0.5, 6.098], [1.202, 4.577, 5.579], [2.591, 0.856, 7.884], [0.084, 2.859, 12.038], [9.595, 8.329, 7.761], [6.825, 8.054, 6.022], [5.245, 8.066, 11.371], [2.78, 1.459, 6.383], [3.975, 2.215, 9.604], [8.992, 4.563, 5.777], [9.693, 4.778, 14.705], [10.44, 6.802, 5.786], [3.675, 3.509, 11.899], [10.389, 5.257, 6.259], [1.174, 9.146, 11.006], [3.793, 6.082, 8.396], [10.392, 8.144, 11.224], [9.612, 3.644, 9.811], [6.656, 0.959, 11.938], [3.939, 5.173, 5.283], [8.042, 10.459, 7.774], [7.034, 8.044, 7.65], [0.086, 0.824, 7.71], [4.993, 6.322, 7.353], [9.786, 8.22, 6.145], [7.77, 4.099, 6.767], [8.236, 8.793, 9.91], [9.235, 4.966, 8.986], [4.8, 0.765, 9.482], [6.305, 4.276, 6.108], [5.329, 0.082, 6.389], [9.202, 2.594, 12.925], [7.97, 1.132, 6.662], [10.423, 5.112, 7.894], [2.525, 8.246, 11.312], [4.724, 8.158, 17.727], [9.968, 3.287, 19.581], [5.771, 6.683, 23.304], [9.755, 8.4, 17.958], [4.704, 3.104, 19.76], [7.558, 4.974, 17.749], [4.707, 4.85, 17.866], [6.151, 8.06, 13.903], [8.534, 1.431, 21.542], [1.814, 8.428, 22.931], [4.4, -0.321, 21.832], [9.782, 9.71, 15.8], [9.648, 3.181, 21.831], [6.12, 4.819, 19.249], [5.812, 4.926, 21.348], [1.183, 8.319, 14.237], [6.574, 3.212, 15.755], [7.357, 0.944, 16.765], [8.213, 6.677, 23.357], [2.961, -0.321, 23.355], [3.285, 4.93, 21.543], [10.276, 5.797, 17.517], [0.52, 6.681, 23.303], [7.314, 8.042, 17.077], [5.771, 3.179, 23.306], [0.563, 8.427, 21.346], [2.962, 3.179, 23.359], [1.813, 4.929, 22.931], [8.212, -0.322, 23.355], [7.066, 8.428, 22.932], [9.784, 1.531, 17.498], [1.814, 1.427, 22.931], [1.961, 6.699, 19.516], [0.562, 4.93, 21.345], [1.989, 3.178, 19.652], [0.649, 1.587, 19.182], [7.16, -0.417, 18.972], [3.284, 1.43, 21.542], [8.536, 8.428, 21.542], [8.533, 4.93, 21.541], [5.688, 8.086, 15.873], [4.684, 1.685, 17.552], [2.208, 4.856, 17.668], [4.354, 6.578, 15.718], [8.212, 3.18, 23.358], [5.812, 1.421, 21.349], [0.858, 8.42, 19.219], [0.561, 1.42, 21.347], [3.355, 3.241, 18.209], [9.889, -0.142, 19.594], [7.064, 1.427, 22.933], [8.808, -0.284, 17.613], [5.959, 8.434, 19.282], [3.398, 6.534, 18.037], [8.556, 6.65, 18.156], [0.715, 4.986, 19.182], [4.399, 3.18, 21.835], [5.877, 1.244, 19.212], [2.962, 6.678, 23.356], [5.812, 8.427, 21.348], [4.702, 10.12, 19.726], [9.65, -0.32, 21.83], [7.064, 4.929, 22.933], [3.284, 8.429, 21.542], [0.521, 3.181, 23.301], [4.4, 6.681, 21.832], [5.772, -0.32, 23.304], [0.52, -0.321, 23.303], [7.077, 2.862, 18.962], [7.911, 3.046, 17.098], [4.621, 6.64, 19.717], [9.65, 6.68, 21.83], [7.117, 6.724, 19.555], [0.841, 4.327, 14.605], [0.126, 7.675, 16.047], [1.095, 10.352, 12.024], [1.899, 1.03, 14.563], [4.781, 9.868, 15.679], [1.912, 7.897, 17.299], [9.663, 1.611, 14.114], [5.738, 1.368, 15.535], [2.363, 4.26, 13.332], [0.309, -0.28, 13.946], [9.86, 6.622, 19.782], [0.574, 2.3, 15.815], [1.783, -0.309, 18.862], [2.895, 7.499, 14.658], [3.444, 1.171, 13.166], [9.436, 3.767, 15.956], [3.204, 10.149, 17.256]]}, "run_times": ["melt and quench of 2 cells with the learned potential PET-MAD, 64 runs (162 atoms): 2,402 to 5,779 s each on 4 vCPUs (AMD EPYC, Intel Xeon).", "r²SCAN relaxation, 122 runs (162 atoms): 155 to 1,559 s each on 16 vCPUs (AMD EPYC, Intel Xeon).", "HSE06 single point, 3 runs (162 atoms): 502 to 911 s each on 16 vCPUs (AMD EPYC, Intel Xeon)."]}